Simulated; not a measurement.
{"step": "Ru(cymene)(tmm)* → Ru(cyclo[C(C(CH3)2)CHCHC(CH3)CHCH])(tmm)* + H*", "covered_by": "NH*, 12 in the cell, or 7.5 a nm²", "abbreviations": {"tmm": "trimethylenemethane, C4H6", "cymene": "p-cymene, C10H14"}, "face": "Ru(0001)", "about": "Part of a network of reactions for the thermal atomic layer deposition of Ru on itself. The slab was cut from the crystal at rev-vdW-DF2's lattice (a = 2.711, c = 4.276 Å), and is 6.4 Å thick, with its lowest 50% of atoms held. In rev-vdW-DF2's tests of this slab with Cl, CO and an adatom, a finer k-mesh than the energies' moved an energy of adsorption by up to 0.01 eV (0.5%), a wider cell (where the site was the same) by 0.01 eV (0.6%), and more held layers by 0.07 eV (3.3%), where the percentages are of those energies' mean size.", "method": "Plane-wave PAW DFT in our DFT code. rev-vdW-DF2 made the structures and vibrations, from starts that learned potentials proposed, and r²SCAN+rVV10, optB88-vdW and RPBE are single points on those structures. optB88-vdW is close kin to rev-vdW-DF2, so their agreement shows little. RPBE has no dispersion, so it binds large fragments too weakly, to the slab and to each other. A star marks what is adsorbed. Energies are electronic, with no zero-point energy unless they say so. PET-MAD ran with D3 dispersion. The slab is Ru100, with its lowest 50 atoms held, in a cell of 1.59 nm² by 27.5 Å, with a dipole correction. Its k-mesh is 2×2 shifted for structures and 3×3 shifted for energies, which are extrapolated from a Gaussian smearing of 0.2 eV. Each energy had a search for lower electronic states. rev-vdW-DF2's also tested for a magnet, and the other methods have spin only where it found one. In a bond or a structure the slab's atoms are marked (s) and the layer's (l), and z is from the slab's highest atom under the layer alone. Atoms count as bonded within 1.22 times the sum of their covalent radii plus 0.1 Å, and hollows of different stacking aren't told apart. Wavenumbers are with the slab held still, so by the reduced mass the stretch of a bond to one of its atoms is too low, by up to about half where that atom is much the lighter. The layer is held still too, so the stretch of a heavy atom's bond to one of its light atoms can be several times too low. The layer's copies are spectators, and whatever the equation names is added to them. Every structure has that same count, which stay whole on the slab but are arranged anew, and its energy is taken against the layer alone, as its own search arranged it, which needn't be the lowest way. What is added can squeeze the spectators into the rest of a small cell, which can cost more than on a wide face at this coverage. Only a metal atom that is added, bare or in a complex, may bond to spectators, and not if one of its ligands is their like. Any other bond to one counts as another species, and so as another step. Whether such a layer would form, or last at a process's temperature, isn't tested here. Each reactant and product is at its lowest found, in a cell of its own with the whole layer. But Ru(cymene)(tmm)* was sought by landing the free molecule, so a lower form may lie behind a barrier. A path may pass through such a form, and the values still count from the given one.", "the_layer_alone_in_rev-vdW-DF2": {"copies_by_their_bonds": {"N to 3 Ru": 12}}, "search": "The learned potential PET-MAD began 18 scans and 40 guesses with the bonds half made, tried tops in 64 further arrangements of the spectators, and refined the lowest. DFT tried 3 of its lowest paths, and a lower one may exist. Moves between sites, of the spectators too, are taken to be faster than the step.", "known_errors": ["Against 15 barriers of small molecules on Ru, Rh, Ir and NiAl, derived from measurements (three are those of functionals that match molecular beams, one of them RPBE), the mean absolute error was 0.41 eV (46% of the mean size) in rev-vdW-DF2, 0.50 (55%) in r²SCAN+rVV10, 0.35 (39%) in optB88-vdW and 0.16 (18%) in RPBE. On average rev-vdW-DF2 put the 7 from the gas 0.56 eV (77%) too low, the 5 splittings on the surface 0.29 eV (31%) too low and the 3 recombinations 0.28 eV (22%) too high. In rev-vdW-DF2, 29 differences between them of over 0.2 eV (0.87 on average) were 58% off, and 86% had the right sign. So rev-vdW-DF2 missed our pass mark (0.2 eV and 25%, with differences under 50% off and 85% right in sign). RPBE met it. Trends between faces are barely tested. No measured case had a halogen, a precursor or a large ligand, or was on Mo or a silicide.", "In all 26 whole reactions that were checked against tabulated enthalpies (of metal halides, carbonyls and RuO₄), all four methods put the way from the gaseous precursor to the film too far uphill, by a mean 1.6 to 1.9 eV a molecule (47% to 57% of the mean size). Their spread doesn't show this error, and how it's shared among the steps is unknown.", "That check is of clean faces. Among spectators only two values were checked, water's binding among O on Ru and CO's barrier to burning among O on Rh (with 0.44 of a layer, against the measured 0.5), and the mean absolute error was 0.18 eV (20% of the mean size) in rev-vdW-DF2, 0.33 (37%) in r²SCAN+rVV10, 0.18 (21%) in optB88-vdW and 0.27 (30%) in RPBE. These are too few for a pass.", "A lower arrangement may exist. A fragment that is no step's reactant has seldom had such a start.", "Of 161 random states and tops on covered faces, a search twice as long from another seed found one lower by over 0.1 eV for 29 (18%), by 1.12 eV at most, and only a higher one for 25. It found one for 1 of the 2 that had none.", "In 14 random cases with no spin in the narrower cells, VASP's r²SCAN+rVV10 gave the saddles' heights over their two ends within 0.008 eV of this program's on average (1.0% of their mean size), and 0.04 eV at worst."], "outcome": "The top is a saddle that was converged on DFT's forces, with a negative curvature along its mode. DFT relaxations from its two sides gave the structures before and after it. Those could stop at 0.05 eV/Å, so either may be a shelf and no true minimum.", "top_above_the_reactants_eV": {"covered": {"rev-vdW-DF2": 1.0, "r²SCAN+rVV10": 0.7, "optB88-vdW": 1.23, "RPBE": 2.85, "range": "2.15 eV, 149% of their mean size (0.53 eV without RPBE)"}, "clean": {"rev-vdW-DF2": 0.2, "r²SCAN+rVV10": 0.18, "optB88-vdW": 0.29, "RPBE": 0.38}}, "top_above_the_free_molecule_eV": {"covered": {"rev-vdW-DF2": 0.03, "r²SCAN+rVV10": -0.49, "optB88-vdW": 0.02, "RPBE": 3.29, "range": "3.78 eV, 395% of their mean size (0.52 eV without RPBE)", "signs": "differ, but only by RPBE's"}, "clean": {"rev-vdW-DF2": -1.6, "r²SCAN+rVV10": -2.1, "optB88-vdW": -1.45, "RPBE": 1.41}}, "rise_of_the_top_from_the_clean_face_eV": {"rev-vdW-DF2": 1.63, "r²SCAN+rVV10": 1.61, "optB88-vdW": 1.47, "RPBE": 1.88, "range": "0.41 eV, 25% of their mean size (0.16 eV without RPBE)", "signs": "agree"}, "rates": {"about": "By transition-state theory, at kT/h over the highest in free energy of the top and the two sides, with no tunnelling, diffusion or count of equivalent paths. Where two fragments meet, a constant is per site, and is to be multiplied by both coverages. The adsorbate's atoms vibrate harmonically on a rigid slab, with imaginary modes and those under 50 cm⁻¹ raised to that, which understates the entropy of what is loosely bound. They leave out the layer's own vibrations and the entropy of its arrangements. The products apart have no energy here, so no rise to them is counted.", "°C": [200, 300, 400], "forward": {"rev-vdW-DF2_zero_point_change_to_the_top_eV": -0.22, "rev-vdW-DF2_prefactor_over_the_top_at_300_°C_per_s": "5.4e+11", "log10_rate_constant_per_s": {"rev-vdW-DF2": [3.4, 4.9, 6.0], "r²SCAN+rVV10": [6.6, 7.5, 8.2], "optB88-vdW": [0.9, 2.8, 4.2], "RPBE": [-16.4, -11.4, -7.9], "range": [23.0, 18.9, 16.1], "range_without_RPBE": [5.7, 4.7, 4.0]}}, "from_the_gas": {"about": "Of an ideal gas that is trapped at every collision, and then either leaves or takes this step, on 15 sites a nm². It assumes a free way to where the path begins, which may be a ready hole in the layer, so the real chance may be orders of magnitude lower.", "collisions_per_site_and_s_at_10_Pa": [4700.0, 4300.0, 4000.0], "log10_chance_per_collision_if_the_way_in_is_free": {"rev-vdW-DF2": [-5.3, -5.4, -5.4], "r²SCAN+rVV10": [-0.2, -0.8, -1.5], "optB88-vdW": [-5.2, -5.3, -5.3], "RPBE": [-40.0, -34.0, -29.8], "range": [39.8, 33.2, 28.3], "range_without_RPBE": [5.1, 4.6, 3.9]}}}, "in_rev-vdW-DF2": {"apart": {"Ru(cymene)(tmm)*": "it lies clear of the slab"}, "along_the_path": {"before": {"eV_against_the_top_on_the_structures_mesh": -0.68, "parting_C22–H23_Å": 1.13, "bonded": "no bond to the slab"}, "top": {"eV_against_the_top_on_the_structures_mesh": 0.0, "parting_C22–H23_Å": 1.46, "bonded": "C to 1 Ru (×3); H to 1 Ru"}, "after": {"eV_against_the_top_on_the_structures_mesh": -0.58, "parting_C22–H23_Å": 2.31, "bonded": "C to 1 Ru (×3); H to 3 Ru"}}, "at_the_top": {"bonds_to_the_slab_Å": {"C19–Ru(s)": [2.46], "C22–Ru(s)": [2.45], "H23–Ru(s)": [1.72], "C32–Ru(s)": [2.52]}, "own_bonds_Å": {"Ru1–C2": 2.17, "Ru1–C5": 2.04, "C2–C5": 1.44, "Ru1–C6": 2.17, "C5–C6": 1.44, "Ru1–C9": 2.23, "C5–C9": 1.43, "Ru1–C16": 2.21, "C12–C16": 1.5, "Ru1–C17": 2.17, "C16–C17": 1.43, "Ru1–C19": 2.34, "C17–C19": 1.44, "Ru1–C21": 2.36, "C19–C21": 1.46, "C21–C22": 1.49, "C22–C24": 1.53, "C22–C28": 1.53, "Ru1–C32": 2.34, "C21–C32": 1.46, "Ru1–C34": 2.18, "C16–C34": 1.43, "C32–C34": 1.44}, "bader_charge_e": -0.27, "bader_charges_e": {"Ru1": 0.66, "C2": -0.14, "C5": -0.07, "C6": -0.14, "C9": -0.16, "C12": 0.03, "C16": -0.08, "C17": -0.08, "C19": -0.17, "C21": -0.08, "C22": -0.06, "C24": 0.02, "C28": 0.02, "C32": -0.16, "C34": -0.08}, "work_function_eV": {"the_layer_alone": 3.21, "with_it": 3.31}, "wavenumbers_cm-1": "894i 43 51 62 67 80 89 103 156 160 177 196 211 216 237 244 266 303 315 337 341 351 360 365 385 389 409 434 440 447 480 491 571 588 604 663 717 735 739 745 757 764 787 843 853 862 869 877 894 933 937 958 965 970 991 1011 1013 1023 1050 1057 1066 1131 1142 1177 1225 1247 1302 1326 1329 1333 1337 1346 1354 1402 1407 1412 1420 1422 1427 1442 1445 1447 1450 1452 1471 1718 2846 2892 2933 2958 2960 2986 2998 3013 3019 3022 3029 3032 3101 3103 3107 3110 3113 3125 3129", "to_the_nearest_spectators_Å": ["H35–H(l) 2.07", "H30–H(l) 2.08", "H18–H(l) 2.16"], "structure_Å": "Ru1 0.00 0.00 4.29; C2 0.05 1.31 6.01; H3 -0.87 1.89 6.16; H4 0.98 1.88 6.13; C5 0.05 -0.09 6.32; C6 -1.17 -0.76 5.95; H7 -1.22 -1.85 6.01; H8 -2.12 -0.23 6.10; C9 1.25 -0.79 5.96; H10 1.27 -1.87 6.05; H11 2.20 -0.28 6.11; C12 -2.58 1.70 3.28; H13 -3.15 2.11 2.43; H14 -3.25 1.05 3.86; H15 -2.28 2.53 3.94; C16 -1.38 0.93 2.82; C17 -1.40 -0.49 2.70; H18 -2.34 -1.02 2.88; C19 -0.25 -1.28 2.35; H20 -0.33 -2.36 2.46; C21 1.07 -0.67 2.30; C22 2.31 -1.50 2.37; H23 3.13 -2.02 1.27; C24 3.47 -0.83 3.10; H25 4.34 -1.51 3.09; H26 3.18 -0.63 4.15; H27 3.77 0.10 2.61; C28 2.04 -2.88 2.96; H29 1.54 -2.79 3.94; H30 2.99 -3.41 3.10; H31 1.42 -3.52 2.30; C32 1.11 0.79 2.39; H33 2.07 1.29 2.50; C34 -0.08 1.52 2.73; H35 0.02 2.59 2.93; Ru(s) -0.36 -1.28 -0.11; Ru(s) 2.33 -1.30 -0.08; Ru(s) 0.98 1.05 -0.11; H(l) 0.97 4.27 2.19; H(l) 3.63 -5.17 2.20; H(l) -3.13 -2.90 2.18"}}, "notes": ["Ru(cymene)(tmm)* is bound differently on the clean face (C to 1 Ru (×3); H to 1 Ru), so the two faces' values are of unlike states.", "In RPBE the reactant lies above the free molecule at this structure, so barriers and rates from that state mean little there."], "doubts": ["The barrier to getting through the layer from the gas has no estimate here, and may be what limits this step."], "run_times": ["a search for a fragment's layers with the learned potential PET-MAD (162 atoms): 2,599 s on 16 vCPUs (AMD EPYC).", "anneals by molecular dynamics, and relaxations with a learned potential, and not DFT (124 atoms): 93 s on one shared H100.", "relaxations with a learned potential, and not DFT (124 atoms): 1 s on one shared H100.", "rev-vdW-DF2 relaxation of a slab in our DFT code, 4 runs (124 atoms): 105 to 121 s each on 16 vCPUs (AMD EPYC).", "rev-vdW-DF2 single point on a slab in our DFT code, with a search for lower electronic states, 3 runs (124 atoms): 66 to 900 s each on 16 vCPUs (AMD EPYC).", "a search for a fragment's poses with the learned potential PET-MAD (135 atoms): 1,266 s on 16 vCPUs (AMD EPYC).", "a search for a step's saddles with the learned potential PET-MAD, 2 runs (135 to 159 atoms): 1,115 to 1,603 s each on 16 vCPUs (AMD EPYC).", "a search for a fragment's poses among spectators with the learned potential PET-MAD (159 atoms): 1,020 s on 16 vCPUs (AMD EPYC).", "rev-vdW-DF2 search for a saddle and its ends in our DFT code, with the learned potential PET-MAD choosing the steps (159 atoms): 3,315 s on 16 vCPUs (Intel Xeon).", "r²SCAN+rVV10 single point on a slab in our DFT code, with a search for lower electronic states, 2 runs (124 to 159 atoms): 358 to 1,004 s each on 16 vCPUs (AMD EPYC, Intel Xeon).", "optB88-vdW single point on a slab in our DFT code, with a search for lower electronic states, 2 runs (124 to 159 atoms): 111 to 226 s each on 16 vCPUs (AMD EPYC).", "RPBE single point on a slab in our DFT code, with a search for lower electronic states, 2 runs (124 to 159 atoms): 78 to 287 s each on 16 vCPUs (AMD EPYC, Intel Xeon).", "a run of our DFT code that needed more memory (159 atoms): 653 s on 16 vCPUs (AMD EPYC).", "rev-vdW-DF2 single point on a slab in our DFT code, with a search for lower electronic states (159 atoms): 1,097 s on 32 vCPUs (Intel Xeon).", "rev-vdW-DF2 force constants of an adsorbate by finite differences in our DFT code, 6 runs (159 atoms): 1,665 to 4,047 s each on 16 vCPUs (AMD EPYC, Intel Xeon)."]}